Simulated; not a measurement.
{"formula": "C4H16Cl2N2O10", "space_group": "P2_1/c", "property": "orbital make-up of the electronic states", "method": {"name": "r²SCAN+rVV10, with Löwdin's projections of the states", "program": "our DFT code", "known_error": "In our tests on 61 crystals, our DFT code and VASP agreed within 0.05 eV on a centre and 1 point on a share nine times in ten, but another choice of orbitals often changes a share by 10 to 60% of itself, and typically moves a centre by 0.1 eV, or by 0.3 for an early metal's d and 0.7 for a metal's p."}, "notes": ["Our DFT code projects the states on free atoms' orbitals, made orthogonal by Löwdin's method, and our own script averages over energy, so counts and shares are approximate.", "A shell's centre is the mean energy of the middle 80% of its filled states, over all its element's atoms, and its marks are the means around their 10% and 90% points. Its count includes its share of the bonds, so a formally empty shell has one too.", "What a shell has below the lowest energy that is counted, as in the 2s bands of N, O and F, is left out, so its count can be short.", "Energies are from the valence-band top, and states are counted down to −12 eV. A shell may have gaps between its marks, so its centre is a mean and needn't be a level. Weight in a distant band can pull a mark far out, and the centre too.", "The shares of the highest filled and the lowest empty state are means over any states that are degenerate with them. Those within 0.3 eV can differ, since a flatter band nearby can outweigh that state.", "The remaining notes are on the crystal's structure and ground state.", "In a crystal of molecules, the gap in r²SCAN+rVV10 was typically 35 to 45% narrower than by G₀W₀ in our tests."], "caution": "Some of these results are doubtful; see the notes after them.", "structure": {"cell": {"a": 6.994, "b": 6.368, "c": 14.493, "beta": 114.81}, "sites": [["C", "4e", 0.1509, 0.05, 0.4594], ["C", "4e", 0.2024, 0.602, 0.0464], ["H", "4e", 0.0635, 0.2094, 0.0301], ["H", "4e", 0.0423, 0.6844, 0.5956], ["H", "4e", 0.0803, 0.5279, 0.8858], ["H", "4e", 0.1488, 0.1123, 0.1993], ["H", "4e", 0.27, 0.5222, 0.1197], ["H", "4e", 0.2911, 0.1338, 0.4656], ["H", "4e", 0.311, 0.7221, 0.0443], ["H", "4e", 0.3471, 0.0556, 0.18], ["O", "4e", 0.0806, 0.6809, 0.261], ["O", "4e", 0.1945, 0.069, 0.1476], ["O", "4e", 0.2527, 0.5133, 0.4206], ["O", "4e", 0.3779, 0.0364, 0.7935], ["O", "4e", 0.4201, 0.7069, 0.8753], ["N", "4e", 0.0047, 0.7068, 0.0378], ["Cl", "4e", 0.2837, 0.6131, 0.3384]], "relaxed_in": "r²SCAN+rVV10", "starting_structure": "a measured one from the Crystallography Open Database"}, "values": {"filled_shells": {"C 2p": {"electrons_per_atom": 2.9, "centre_eV": -4.25, "lower_mark_eV": -8.1, "upper_mark_eV": -2.1}, "H 1s": {"electrons_per_atom": 0.5, "centre_eV": -5.19, "lower_mark_eV": -9.1, "upper_mark_eV": -2.2}, "O 2p": {"electrons_per_atom": 4.8, "centre_eV": -2.64, "lower_mark_eV": -7.1, "upper_mark_eV": -0.1}, "N 2p": {"electrons_per_atom": 3.6, "centre_eV": -6.28, "lower_mark_eV": -9.7, "upper_mark_eV": -2.3}, "Cl 3p": {"electrons_per_atom": 1.4, "centre_eV": -7.0, "lower_mark_eV": -7.4, "upper_mark_eV": -5.2}}, "shares_within_0.3_eV_of_the_valence_band_top_percent": {"O 2p": 98, "C 2p": 1, "the rest": 1}, "shares_within_0.3_eV_of_the_conduction_band_bottom_percent": {"H 1s": 42, "O 2p": 10, "C 2p": 3, "N 2p": 1, "Cl 3p": 1, "the rest": 43}, "shares_of_the_highest_filled_state_percent": {"O 2p": 97, "C 2p": 1, "N 2p": 1, "the rest": 1}, "shares_of_the_lowest_empty_state_percent": {"H 1s": 43, "O 2p": 9, "C 2p": 3, "N 2p": 1, "Cl 3p": 1, "the rest": 43}}, "ground_state": {"method": "r²SCAN+rVV10", "program": "our DFT code", "energy_above_hull_meV_per_atom": 584, "magnetic_order": "none"}, "notes_on_the_results": {"notes": ["The rest of the states lies in shells that aren't named, such as most elements' outer s, or in no orbital, as between the atoms. At the conduction-band bottom it is so large that the named shells are a poor description.", "The remaining notes are on the crystal's structure and ground state.", "Its volume ends 7% smaller than in the measured structure from which it began. The calculation leaves out thermal and zero-point expansion."]}, "run_times": {"this_property": ["Our DFT code, r²SCAN+rVV10 single point with density of states (68 atoms, 48 k-points, 360-point k-mesh for the density of states): 3.0 min on 16 vCPUs (Intel Xeon)."]}}